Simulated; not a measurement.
{"formula": "Bi3Ru3O11", "space_group": "Pn-3", "property": "core-level shift in X-ray photoemission", "of": {"line": "O 1s", "reference": "IrO₂, in space group 136"}, "method": {"name": "r²SCAN without spin–orbit coupling, with a core electron lifted to the Fermi level on one atom in a supercell of 68 atoms, and the valence electrons relaxed (ΔSCF). Our own script subtracts the reference crystal's result", "program": "VASP 6.6.1", "known_error": "Our only tests on magnets were ten lines of Fe, Co, Ni, NiO, Co₃Sn₂S₂, CuBi₂O₄ and VN (to which r²SCAN gives moments), of which divalent Cu's lay 1.5 eV below the measured one, and the others from 0.7 below to 0.4 above, while in ionic oxides without moments most lines were about 1 eV too high."}, "notes": ["The spins were started in the crystal's ferrimagnetic order. The reference, IrO₂, is calculated with no moments allowed, so any shift includes what the moments themselves do.", "The sites of O are numbered as the structure lists them, and a value without a site is the mean over its atoms.", "A positive shift is a higher binding energy than the reference's. The initial-state part is from the level's depth in the ground state, and the screening part is positive where the hole is screened less well than in the reference. Satellites, vibrations and surfaces are left out.", "The level's depth is from the crystal's own cell, and the screening part from two runs of the supercell with the same settings, with the hole and without. There the hole's atom is a species of its own, and the others may have softer PAW files.", "The reference was calculated at its measured structure.", "The remaining notes are on the crystal's structure and ground state.", "Without a U, r²SCAN can turn an insulating oxide or halide with moments into a metal.", "The magnetic orders were compared without spin–orbit coupling, which is strong on Ru, and can change which is lowest.", "r²SCAN can give a metal moments that are too large, or that the real one lacks, and can choose the wrong order."], "caution": "Some of these results are doubtful; see the notes after them.", "structure": {"origin_choice": 2, "cell": {"a": 9.312}, "sites": [["Bi", "4b", 0, 0, 0], ["Bi", "8e", 0.3837, 0.3837, 0.3837], ["Ru", "12g", 0.113, 0.75, 0.25], ["O", "8e", 0.1475, 0.1475, 0.1475], ["O", "12f", 0.59, 0.25, 0.25], ["O", "24h", 0.0364, 0.1002, 0.7561]], "relaxed_in": "r²SCAN", "starting_structure": "a measured one from the Crystallography Open Database"}, "values": {"binding_energy_from_the_fermi_level_eV": 528.97, "binding_energy_shift_eV": -1.03, "initial_state_part_eV": -1.1, "screening_part_eV": 0.07, "binding_energy_from_the_fermi_level_by_site_eV": {"O1": 529.18, "O2": 529.1, "O3": 528.83}, "binding_energy_shift_by_site_eV": {"O1": -0.82, "O2": -0.9, "O3": -1.17}, "initial_state_part_by_site_eV": {"O1": -1.31, "O2": -0.88, "O3": -1.14}, "screening_part_by_site_eV": {"O1": 0.49, "O2": -0.02, "O3": -0.03}, "counted_from": "the Fermi level", "reference_counted_from": "the Fermi level"}, "ground_state": {"method": "r²SCAN", "program": "our DFT code", "energy_above_hull_meV_per_atom": 0, "magnetic_order": "ferrimagnetic", "kind_of_order_is_decided_in_this_method": false}, "notes_on_the_results": {"notes": ["A magnetic oxide or halide that has no gap here may be a false metal, whose orbitals can rearrange throughout the supercell once the hole lowers the symmetry, and so make the hole too cheap. A cell of 136 atoms gives the same cost within 0.1 eV, which shows no sign of such a rearrangement. It doesn't tell whether the real crystal has a gap.", "The remaining notes are on the crystal's structure and ground state.", "The magnetic order is undecided, since the lowest states are too close to rank with confidence.", "In its magnetic order, a distortion shifts atoms by up to 0.03 Å, which is averaged out in the structure that is given."]}, "run_times": {"this_property": ["VASP, r²SCAN ground state with its core levels, 2 runs: 61 s (6 atoms, 1,408 k-points) and 2.1 h (68 atoms, 108 k-points, spin-polarised) on 16 vCPUs (AMD EPYC).", "VASP, r²SCAN ΔSCF core-level binding energy from a ground state and a core-hole run, 7 runs: from 15 min (48 atoms, 75 k-points) to 7.6 h (136 atoms, 16 k-points, spin-polarised) on 16 vCPUs, summing to 22 h.", "Together these used 392 vCPU-hours.", "Its runs, timed or not, include those on its reference."]}}